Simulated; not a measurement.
{"formula": "Tl2Fe(SeO3)2", "space_group": "C2/m", "property": "magnetic ground state among collinear orders", "method": {"name": "r²SCAN+U+rVV10 (U = 2.5 eV on Fe)", "program": "dft", "known_error": "On oxides and halides with a U in our tests, it told rightly whether a magnet has a net moment or is an antiferromagnet in 158 of 184, missed measured ordered moments by 0.3 μB on average, and gave an order to 10 of 11 that really have none. Its competing phases and elements may have used any of our builds. Put on one zero, their energies agreed within 0.13 meV per atom in nine of ten, but about one magnetic run in fifty ended in another state."}, "notes": ["The moments are spins alone, and a site's is that within a sphere whose radius is about 0.4 of its atom's shortest bond.", "The values with spin–orbit coupling rest on a further run, with no atom moved and the spins started along c. All the others leave it out.", "In our tests on oxides, the gap in r²SCAN with a U missed measured ones by 0.5 eV on average, and was about as often too wide as too narrow."], "caution": "Some of these results are doubtful; see the notes after them.", "values": {"magnetic_order": "antiferromagnetic", "kind_of_order_is_decided_in_this_method": true, "net_moment_μB_per_formula_unit": 0.0, "site_moments_μB": {"Fe": [3.52, -3.52]}, "with_spin_orbit": {"sizes_of_spin_moments_μB": {"Fe": 3.52}}, "without_it_on_the_same_k_points": {"sizes_of_spin_moments_μB": {"Fe": 3.52}}, "list_of_orders": [{"order": "the ground state's order (spins opposed in half of the Fe–Fe pairs at 5.33 Å and none at 7.04 Å)", "energy_meV_per_magnetic_atom": -2.1}, {"order": "spins opposed in half of the Fe–Fe pairs at 5.33 Å and all at 7.04 Å", "energy_meV_per_magnetic_atom": -2.1}, {"order": "spins opposed in all of the Fe–Fe pairs at 5.33 Å and all at 7.04 Å", "energy_meV_per_magnetic_atom": -0.3}, {"order": "spins opposed in all of the Fe–Fe pairs at 5.33 Å and none at 7.04 Å", "energy_meV_per_magnetic_atom": -0.2}, {"order": "parallel spins", "energy_meV_per_magnetic_atom": 0}]}, "structure": {"cell": {"a": 8.949, "b": 5.798, "c": 7.035, "beta": 108.53}, "sites": [["Tl", "4i", 0.207, 0, 0.6383], ["Fe", "2a", 0, 0, 0], ["Se", "4i", 0.3996, 0, 0.2313], ["O", "4i", 0.2446, 0, 0.0195], ["O", "8j", 0.0165, 0.2712, 0.2146]], "relaxed_in": "r²SCAN+U+rVV10 (U = 2.5 eV on Fe)", "starting_structure": "a calculated one from the Alexandria database"}, "ground_state": {"method": "r²SCAN+U+rVV10", "program": "dft", "energy_above_hull_meV_per_atom": 72}, "notes_on_the_results": {"notes": ["By their coarse meshes of k-points, the list's energies can be several meV off.", "Spins are opposed in half of the Fe–Fe pairs at 5.33 Å and in all at 5.80 Å. The spins form alternating (110) layers, 4.8 Å apart.", "This is the lowest state found from seven collinear starts. The list's distances and energies, per Fe, are from rougher runs with fewer k-points, on the structure relaxed from parallel spins. With the full k-points, and relaxed only where that promised a gain, this state lies 2.1 meV per Fe below parallel spins. Relaxing this order promised next to no gain, so its structure is the one to which the parallel start relaxed. The list leaves out further states, from −0.1 up.", "The electrons with a U may settle in several states, and this is the lowest that a search found in this cell."]}}